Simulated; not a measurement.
{"material": "amorphous Ti₀.₆Be₀.₄O₁.₆ on GaN", "family": "amorphous insulators on GaN and silicon carbide", "design": {"channel": "GaN", "host": "Ti", "guest": "Be", "share": 0.4, "nitrogen": 0}, "what": "one cell of amorphous Ti₀.₆Be₀.₄O₁.₆", "formula": "Be18Ti27O72", "method": "Quenched from the melt with the learned potential PET-MAD, which also gave the vibrations, and relaxed with its cell in r²SCAN (our DFT code). The gap with vibrations is from one snapshot, so its difference from the gap at rest is noisy. A gap is at Γ. It passes over one filled level for every 20 anions, and up to as many empty ones that are spread over fewer than ten atoms. The optical permittivity is from r²SCAN in VASP.", "check_against_measurements": {"summary": "Barriers for holes were compared with 18 photoemission values from three groups, mostly of simple oxides on GaN. A change of insulator within one group's values was 0.63 eV off, against 1.03 eV for predicting no change, but among the metal oxides alone it was hardly better than predicting no change. Barriers for electrons failed the same check (1.6 eV off, no better than no change), and oxynitrides, the interface's own dipole and the other properties are unchecked.", "properties": {"barrier for holes": {"bar": "missed, with an error in a change of 0.63 eV, where 0.5 was allowed and predicting no change gives 1.03", "least_change_taken_as_resolved": "0.65 eV"}}, "failed": {"barrier for electrons": "an error in a change of 1.63 eV, against a bar of 0.50 and 1.60 for predicting no change"}}, "known_limit": "Against 12 measured cases on GaN and SiC, ten of this method's conduction edges were within about 0.8 eV, as often high as low. MgO's was about 3 eV too low, and that of an oxide of Al and Ti 1.5 eV too high. So a change in the barrier for electrons between insulators was no better than predicting none.", "caveats": ["By our own rule, a cell is partly crystallised if its cations' strongest Bragg peak is over half a perfect crystal's. Glassy ones have 0.15 to 0.4 of it, and some lie between.", "The hybrid's gaps of these glasses can miss those of real films by about 2 eV either way. Silica's is 9.9 eV against a measured 8.9 (Afanas'ev and Stesmans, 2000), and MgO's barriers on GaN are 2.3 eV for holes and 0.1 for electrons, against a measured 1.2 and 2.8 (Supardan and colleagues, 2019)."], "quench_ps": 15.0, "partly_crystallised": false, "density_g_cm3": 3.106, "optical_permittivity_zz": 3.888, "gap_ev": {"r2scan": 3.553, "hse06": 4.783, "dielectric_dependent_pbe0": 5.626, "dielectric_dependent_pbe0_with_vibrations": 5.311}, "cations": {"Be": {"anions_around": 3.667, "median_bond_angstrom": 1.606}, "Ti": {"anions_around": 5.37, "median_bond_angstrom": 1.922}}, "largest_force_left_ev_angstrom": 0.044, "structure_from_learned_potential": {"lattice_angstrom": [[11.194, 0.0, 0.0], [0.0, 11.194, 0.0], [0.0, 0.0, 11.194]], "sites_fractional": [["O", 0.31, 0.9404, 0.1207], ["Be", 0.3143, 0.136, 0.9267], ["O", 0.5033, 0.8776, 0.3474], ["O", 0.9226, 0.444, 0.9399], ["Ti", 0.1605, 0.6793, 0.8931], ["O", 0.8312, 0.1999, 0.4595], ["Ti", 0.6292, 0.9296, 0.6645], ["Ti", 0.1428, 0.0661, 0.5821], ["Ti", 0.8084, 0.0774, 0.0868], ["O", 0.414, 0.3782, 0.9244], ["O", 0.1281, 0.6507, 0.319], ["Be", 0.8839, 0.0776, 0.7188], ["O", 0.1498, 0.9626, 0.4407], ["Ti", 0.902, 0.8506, 0.2447], ["O", 0.845, 0.4541, 0.724], ["O", 0.6035, 0.5108, 0.6895], ["Be", 0.1556, 0.3204, 0.628], ["Ti", 0.2997, 0.8551, 0.684], ["O", 0.8849, 0.7623, 0.8439], ["Ti", 0.7848, 0.7319, 0.4897], ["O", 0.9241, 0.1741, 0.0303], ["O", 0.1787, 0.0909, 0.9169], ["O", 0.5619, 0.1038, 0.6545], ["O", 0.7509, 0.9078, 0.3201], ["O", 0.342, 0.9726, 0.5491], ["Ti", 0.1024, 0.7895, 0.4146], ["O", 0.3902, 0.2431, 0.4875], ["O", 0.1796, 0.7731, 0.564], ["Ti", 0.3561, 0.5245, 0.9885], ["O", 0.9134, 0.6993, 0.2161], ["O", 0.1329, 0.315, 0.0234], ["Ti", 0.3556, 0.4144, 0.4984], ["O", 0.0361, 0.4907, 0.1779], ["O", 0.1044, 0.8495, 0.9132], ["O", 0.9197, 0.057, 0.2731], ["O", 0.2887, 0.4418, 0.3579], ["O", 0.2265, 0.1983, 0.6443], ["Be", 0.3, 0.0758, 0.1614], ["Ti", 0.296, 0.6099, 0.3522], ["O", 0.5919, 0.317, 0.088], ["O", 0.3159, 0.6012, 0.5097], ["Ti", 0.4128, 0.1883, 0.6605], ["Ti", 0.768, 0.084, 0.3481], ["Ti", 0.5497, 0.4309, 0.8291], ["O", 0.369, 0.4647, 0.1316], ["Be", 0.619, 0.2784, 0.2235], ["Be", 0.4325, 0.9717, 0.8321], ["Ti", 0.0868, 0.1688, 0.0298], ["O", 0.5139, 0.5788, 0.9331], ["O", 0.8129, 0.2099, 0.7204], ["O", 0.8935, 0.9236, 0.0856], ["O", 0.0588, 0.5982, 0.758], ["Be", 0.7448, 0.7494, 0.8613], ["O", 0.078, 0.1691, 0.4289], ["O", 0.51, 0.4663, 0.4734], ["Ti", 0.0791, 0.0563, 0.3116], ["Be", 0.9723, 0.2096, 0.5198], ["O", 0.463, 0.8932, 0.711], ["O", 0.2963, 0.6973, 0.9965], ["O", 0.3546, 0.1642, 0.0572], ["O", 0.1509, 0.1099, 0.1722], ["Be", 0.7916, 0.3336, 0.7796], ["Be", 0.4782, 0.7642, 0.2672], ["O", 0.64, 0.0584, 0.444], ["Be", 0.7522, 0.3436, 0.4357], ["Ti", 0.9366, 0.4731, 0.5774], ["O", 0.7043, 0.6314, 0.3927], ["O", 0.201, 0.513, 0.9295], ["O", 0.6772, 0.8602, 0.798], ["O", 0.7741, 0.0123, 0.6427], ["Ti", 0.9452, 0.8863, 0.9236], ["O", 0.0223, 0.329, 0.5901], ["Ti", 0.379, 0.8482, 0.0208], ["O", 0.265, 0.6992, 0.7503], ["Ti", 0.1773, 0.6062, 0.6253], ["Be", 0.5734, 0.416, 0.5905], ["O", 0.6747, 0.3471, 0.8528], ["O", 0.4748, 0.2579, 0.259], ["O", 0.9333, 0.7948, 0.4355], ["O", 0.6568, 0.8348, 0.5292], ["O", 0.6739, 0.3737, 0.3185], ["Ti", 0.6023, 0.6635, 0.049], ["O", 0.7121, 0.0296, 0.9792], ["Be", 0.7328, 0.5584, 0.7112], ["Be", 0.6431, 0.9115, 0.9398], ["O", 0.6429, 0.5711, 0.1694], ["Be", 0.0183, 0.6098, 0.239], ["O", 0.2329, 0.4353, 0.6236], ["Be", 0.4018, 0.1963, 0.3556], ["O", 0.4583, 0.632, 0.3098], ["O", 0.1705, 0.9606, 0.7092], ["O", 0.2878, 0.7939, 0.3482], ["O", 0.3351, 0.0806, 0.3071], ["Ti", 0.9128, 0.5814, 0.8514], ["O", 0.9915, 0.0982, 0.619], ["O", 0.3927, 0.1149, 0.8123], ["Ti", 0.4394, 0.3071, 0.0999], ["O", 0.0638, 0.8816, 0.2668], ["O", 0.0511, 0.582, 0.5276], ["O", 0.023, 0.6372, 0.9789], ["O", 0.8092, 0.6403, 0.6143], ["Ti", 0.35, 0.9369, 0.3924], ["O", 0.3089, 0.9026, 0.8622], ["O", 0.5049, 0.9297, 0.9467], ["Be", 0.628, 0.9161, 0.404], ["O", 0.668, 0.3203, 0.5529], ["O", 0.71, 0.1537, 0.2138], ["Be", 0.1788, 0.961, 0.8563], ["O", 0.8518, 0.438, 0.4567], ["O", 0.697, 0.7838, 0.9965], ["O", 0.9303, 0.0103, 0.834], ["Ti", 0.7094, 0.1671, 0.5958], ["O", 0.7417, 0.6086, 0.8456], ["Ti", 0.6039, 0.5275, 0.3272], ["Ti", 0.0587, 0.4658, 0.0272], ["O", 0.4663, 0.3379, 0.6863], ["O", 0.4911, 0.7623, 0.1251]]}, "structure_after_r2scan": {"lattice_angstrom": [[11.23, 0.048, 0.061], [0.048, 11.057, -0.072], [0.061, -0.072, 11.223]], "sites_fractional": [["O", 0.3075, 0.9393, 0.1201], ["Be", 0.3126, 0.1384, 0.9276], ["O", 0.5032, 0.876, 0.3478], ["O", 0.923, 0.4384, 0.932], ["Ti", 0.1594, 0.6782, 0.892], ["O", 0.8328, 0.1987, 0.4624], ["Ti", 0.6299, 0.9308, 0.6659], ["Ti", 0.1441, 0.0656, 0.5821], ["Ti", 0.8073, 0.0792, 0.0879], ["O", 0.4141, 0.376, 0.9245], ["O", 0.1293, 0.6455, 0.3156], ["Be", 0.8847, 0.0784, 0.719], ["O", 0.153, 0.9612, 0.4389], ["Ti", 0.9028, 0.8503, 0.2451], ["O", 0.843, 0.4561, 0.7217], ["O", 0.6032, 0.5148, 0.6897], ["Be", 0.1541, 0.3214, 0.6279], ["Ti", 0.3015, 0.854, 0.6836], ["O", 0.8847, 0.7641, 0.8443], ["Ti", 0.7863, 0.7326, 0.4893], ["O", 0.9248, 0.177, 0.0368], ["O", 0.1791, 0.0895, 0.9189], ["O", 0.5638, 0.1056, 0.6583], ["O", 0.7507, 0.9067, 0.3211], ["O", 0.3418, 0.9753, 0.5492], ["Ti", 0.104, 0.7873, 0.4119], ["O", 0.3933, 0.2402, 0.4892], ["O", 0.1815, 0.7735, 0.5611], ["Ti", 0.3535, 0.5216, 0.9877], ["O", 0.9146, 0.697, 0.2171], ["O", 0.1369, 0.315, 0.0221], ["Ti", 0.3568, 0.4154, 0.4983], ["O", 0.0281, 0.4854, 0.1753], ["O", 0.1033, 0.8493, 0.9117], ["O", 0.9204, 0.0556, 0.2781], ["O", 0.2924, 0.4342, 0.3563], ["O", 0.2252, 0.1992, 0.6444], ["Be", 0.2994, 0.0768, 0.1615], ["Ti", 0.2976, 0.6041, 0.3466], ["O", 0.5931, 0.3161, 0.0894], ["O", 0.314, 0.5995, 0.5047], ["Ti", 0.4125, 0.1885, 0.6605], ["Ti", 0.7675, 0.0828, 0.3507], ["Ti", 0.5489, 0.4335, 0.8273], ["O", 0.3662, 0.4661, 0.132], ["Be", 0.6185, 0.276, 0.2247], ["Be", 0.4309, 0.9726, 0.8317], ["Ti", 0.0866, 0.1692, 0.0324], ["O", 0.5117, 0.5796, 0.9339], ["O", 0.814, 0.2117, 0.7232], ["O", 0.8929, 0.9247, 0.087], ["O", 0.0575, 0.5994, 0.757], ["Be", 0.745, 0.7526, 0.8636], ["O", 0.0795, 0.1691, 0.4311], ["O", 0.5105, 0.4673, 0.4747], ["Ti", 0.0799, 0.0553, 0.3124], ["Be", 0.9731, 0.2088, 0.5219], ["O", 0.4636, 0.8931, 0.7096], ["O", 0.2945, 0.6976, 0.9926], ["O", 0.3544, 0.1645, 0.0581], ["O", 0.1511, 0.1115, 0.1742], ["Be", 0.794, 0.3372, 0.7828], ["Be", 0.4741, 0.7631, 0.2662], ["O", 0.6395, 0.0591, 0.4472], ["Be", 0.7544, 0.3432, 0.4367], ["Ti", 0.935, 0.4753, 0.5753], ["O", 0.7061, 0.6314, 0.3921], ["O", 0.199, 0.5114, 0.9286], ["O", 0.6776, 0.8632, 0.7991], ["O", 0.7762, 0.0118, 0.6423], ["Ti", 0.9448, 0.8896, 0.9238], ["O", 0.0215, 0.3299, 0.5915], ["Ti", 0.3789, 0.8479, 0.0185], ["O", 0.2629, 0.6976, 0.7485], ["Ti", 0.1759, 0.6072, 0.6227], ["Be", 0.5733, 0.4182, 0.5909], ["O", 0.6745, 0.3515, 0.8541], ["O", 0.4757, 0.2583, 0.2607], ["O", 0.9347, 0.7951, 0.4354], ["O", 0.6561, 0.8353, 0.5287], ["O", 0.6755, 0.3717, 0.3199], ["Ti", 0.6032, 0.6629, 0.0479], ["O", 0.7115, 0.0339, 0.9793], ["Be", 0.7326, 0.5604, 0.7118], ["Be", 0.6413, 0.9158, 0.9409], ["O", 0.6444, 0.5705, 0.1679], ["Be", 0.0179, 0.6052, 0.2396], ["O", 0.2316, 0.4359, 0.6226], ["Be", 0.4033, 0.1952, 0.3569], ["O", 0.4599, 0.629, 0.3088], ["O", 0.1718, 0.9602, 0.7096], ["O", 0.2903, 0.7902, 0.3439], ["O", 0.3361, 0.0804, 0.3066], ["Ti", 0.9122, 0.5817, 0.8501], ["O", 0.992, 0.0967, 0.6199], ["O", 0.3903, 0.1163, 0.8121], ["Ti", 0.4411, 0.3068, 0.1028], ["O", 0.0651, 0.879, 0.2662], ["O", 0.0499, 0.5832, 0.5264], ["O", 0.02, 0.6357, 0.9782], ["O", 0.8086, 0.6422, 0.6142], ["Ti", 0.3488, 0.9365, 0.3926], ["O", 0.3093, 0.9016, 0.8607], ["O", 0.5033, 0.9329, 0.9458], ["Be", 0.6268, 0.9147, 0.405], ["O", 0.6703, 0.3227, 0.5538], ["O", 0.7095, 0.1522, 0.2164], ["Be", 0.179, 0.9596, 0.856], ["O", 0.8545, 0.4384, 0.4527], ["O", 0.6949, 0.7876, 0.9974], ["O", 0.9308, 0.015, 0.8353], ["Ti", 0.7113, 0.1682, 0.5992], ["O", 0.7412, 0.6105, 0.8468], ["Ti", 0.6062, 0.5269, 0.3259], ["Ti", 0.0543, 0.4638, 0.0241], ["O", 0.4664, 0.3402, 0.686], ["O", 0.4881, 0.7601, 0.1243]]}, "run_times": ["r²SCAN and HSE06 on the channel's crystal in our DFT code (4 atoms): 11 s on 16 vCPUs (Intel Xeon).", "melt, quench and vibrations of the glass with PET-MAD, 6 runs (117 atoms): 2,431 to 4,009 s each on 4 vCPUs (AMD EPYC).", "r²SCAN relaxation of the glass in our DFT code, 6 runs (117 atoms): 171 to 417 s each on 16 vCPUs (AMD EPYC).", "levels of the glass in our DFT code, once with HSE06 and twice with dielectric-dependent PBE0, 6 runs (117 atoms): 434 to 1,098 s each on 16 vCPUs (AMD EPYC, Intel Xeon).", "melt and quench of the insulator on the channel with PET-MAD, 10 runs (294 atoms): 985 to 2,356 s each on 16 vCPUs (AMD EPYC, Intel Xeon).", "r²SCAN relaxation of the stack in our DFT code, 10 runs (384 atoms): 344 to 1,113 s each on 16 vCPUs (Intel Xeon)."]}